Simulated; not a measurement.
{"formula": "AgPtF5", "space_group": "C2/c", "property": "relaxed structure and formation energy", "method": {"name": "r²SCAN", "program": "our DFT code", "known_error": "On oxides and halides in our tests, it missed measured formation enthalpies by 0.07 eV per atom and volumes by 1% on average. Its competing phases and elements may have used any of our builds. Put on one zero, their energies agreed within 0.13 meV per atom in nine of ten, but about one magnetic run in fifty ended in another state."}, "notes": ["A learned potential took the relaxation's first steps, and DFT finished it. No distortion of lower symmetry was looked for, except any that an order of spins or orbitals brings, so the crystal may be unstable against one.", "The values with spin–orbit coupling rest on a further run, with no atom moved. All the others leave it out. In our tests on six compounds, our DFT code and VASP differed by 0.01 eV per atom on average in the coupling's effect on the formation energy.", "The hull is built from a list of measured and predicted phases of these elements, in the same method. Most of those were relaxed by a learned potential and then loosely by DFT, which in a few left the potential's cell as it was.", "In our tests the cohesive energies of 22 transition metals missed by 0.4 eV per atom on average, and a compound carries its elements' errors in proportion.", "A label such as F1 counts that element's sites, in the structure's order.", "The formation energy is relative to fcc Ag, fcc Pt and F₂ molecules.", "r²SCAN puts Cu's and Ag's filled d levels too high, so such a compound's gap is typically 1 to 2 eV too narrow, and can close."], "caution": "Some of these results are doubtful; see the notes after them.", "values": {"formation_energy_eV_per_atom": -1.422, "energy_above_hull_meV_per_atom": 33, "cohesive_energy_eV_per_atom": 3.27, "band_gap_eV": 0.42, "gap_is_direct": false, "least_direct_gap_eV": 0.45, "density_g_per_cm3": 6.25, "volume_Å3_per_atom": 15.1, "magnetic_order": "none", "formation_energy_with_spin_orbit_eV_per_atom": -1.444, "band_gap_with_spin_orbit_eV": 0.46, "least_direct_gap_with_spin_orbit_eV": 0.48, "dimensions_of_bonding": 3, "is_polar": false, "nearest_neighbours_Å": {"Pt–F": 1.95, "Ag–F": 2.26}, "neighbours": {"Ag": "7 F at 2.26 to 2.66 Å", "Pt": "6 F (4 at 1.95 and 2 at 1.99 Å) [PtF₆ octahedron, angles 81 to 99°]", "F1": "2 Pt at 1.99 Å (139° apart) and 1 Ag at 2.55 Å", "F2": "1 Pt at 1.95 Å and 2 Ag at 2.38 and 2.66 Å", "F3": "1 Pt at 1.95 Å and 1 Ag at 2.26 Å (Pt–F–Ag 157°)"}, "shortest_distances_of_other_pairs_Å": {"Pt–Pt": 3.72, "Ag–Ag": 3.74, "Ag–Pt": 3.74}, "lowest_mixture_of_other_formulas": [{"formula": "Ag2PtF6", "space_group": "P4_2/mnm", "share_of_atoms": 0.643, "formation_energy_eV_per_atom": -1.451, "structure_is_from": "OQMD"}, {"formula": "PtF4", "space_group": "Fdd2", "share_of_atoms": 0.357, "formation_energy_eV_per_atom": -1.44, "structure_is_from": "the Materials Project"}], "energy_above_that_mixture_meV_per_atom": 25}, "structure": {"cell": {"a": 8.794, "b": 6.916, "c": 7.438, "beta": 110.83}, "sites": [["Ag", "4e", 0, 0.47, 0.25], ["Pt", "4a", 0, 0, 0], ["F", "4e", 0, 0.101, 0.25], ["F", "8f", 0.054, 0.2693, 0.9735], ["F", "8f", 0.2276, 0.0725, 0.6236]], "relaxed_in": "r²SCAN", "before_relaxation": {"source": "a calculated one from the Alexandria database", "space_group": "C2/c", "cell": {"a": 8.952, "b": 6.97, "c": 7.718, "beta": 112.11}, "sites": [["Ag", "4e", 0, 0.4719, 0.25], ["Pt", "4a", 0, 0, 0], ["F", "4e", 0, 0.0934, 0.25], ["F", "8f", 0.0487, 0.2742, 0.9783], ["F", "8f", 0.2305, 0.0703, 0.6246]]}}, "notes_on_the_results": {"notes": ["With a gap as narrow as this crystal's, r²SCAN can put the wrong valley lowest, as it does in Ge.", "Through its 7 F, Ag shares edges with 2 Ag and 2 Pt, and corners with 4 Pt. Through its 6 F, Pt shares edges with 2 Ag, and corners with 4 Ag and 2 Pt (Pt–F–Pt 139°).", "The crystal lies 33 meV per atom above another structure of this formula, one built by analogy with a form of AgGeF₅, in space group C2/c too but with its atoms arranged differently. That structure has a formation energy of −1.455 eV per atom and 15.7 Å³ per atom, and is listed with 14 atoms in its primitive cell. On its own mesh of k-points, that structure's gap is 0.5 eV in r²SCAN (a full calculation, which looks between those k-points, may find it up to 1 eV narrower, or closed).", "No lower state came from starting with parallel or opposed spins.", "The band gap is indirect, from a point near k = (0.19, 0.52, −0.32) to a point near k = (0.74, 0, 0). The least direct gap lies at the zone-boundary point k = (1, 0, 0). Here k is in the reciprocal axes of the conventional cell."]}, "run_times": {"relaxation_and_ground_state": ["The learned potential PET-MAD, first guess at the structure, which DFT may not use (14 atoms): 13 s on 4 vCPUs (Intel Xeon).", "Our DFT code, r²SCAN single point, 5 runs (14 atoms): from 8 s (60 k-points, light settings) to 18 s (192 k-points) on 4 vCPUs (AMD EPYC), summing to 70 s.", "Our DFT code, r²SCAN single point (14 atoms, 240 k-points): 8 s on 16 vCPUs (AMD EPYC).", "Our DFT code, r²SCAN relaxation (14 atoms, 120 k-points, 8 steps): 13 s on 16 vCPUs (AMD EPYC).", "Our DFT code, r²SCAN single point with band energies, 2 runs (14 atoms, 147 k-points): 9 s (bands at 46 k-points) and 18 s (bands at 181 k-points) on 16 vCPUs (AMD EPYC).", "Our DFT code, r²SCAN+SOC single point with band energies (14 atoms, 60 k-points, bands at 12 k-points): 12 s on 16 vCPUs (AMD EPYC).", "Together these used 22 vCPU-minutes."]}}